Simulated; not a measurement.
{"material": "amorphous SiO₂/largely crystalline HfO₂ with an oxide layer of 75% Ga and 25% Nd", "family": "dipole layers between amorphous silica and largely crystalline hafnia", "design": {"dopant": "Ga", "codopant": "Nd", "share": 25}, "added_cations_1e14_per_cm2": {"Ga": 5.44, "Nd": 1.81}, "method": "Learned potentials made this structure. NEP89 quenched the two films, and PET-MAD relaxed them, and then, with every mass set to 25 u, melted the middle of the stack at 5000 K, held it at 3200 K for 4.5 ps, cooled it to 1400 K in 9 ps and then to 100 K, and relaxed it. r²SCAN in our DFT code at 500 eV (PAW, Γ point, dipole correction) then relaxed it for up to 12 steps, towards 0.12 eV/Å. Atoms tagged 0 stayed where the potentials put them, and those tagged 2 moved as one body. The undoped stacks' and crystalline oxides' values were calculated beforehand in our DFT code, with the same PAW files. A threshold shift is the vacuum step of a blank, which is the same stack with a layer of HfO₂, less this stack's. The learned potential is poor for open 4f shells, so it melted La in place of Nd, and only the DFT relaxation tells the two apart. There Nd is trivalent, with its 4f electrons held in the core, so their levels are left out of the gap.", "check_against_measurements": "This method missed its check: for six elements, differences between mean shifts were 0.32 V off, where 0.25 was allowed and predicting no change gives 0.44. That supports a large change's direction, and not its size. The other quantities are unchecked. No measured shift was compared for Ga. No measured shift was compared for Nd.", "limits": "There is no silicon channel, gate metal or fixed charge, and the layer was put at the interface by hand. The potentials have no explicit long-range electrostatics. PET-MAD's energies favour large dipoles more than r²SCAN's do, so it probably exaggerates differences between layers. The slab's free faces can set its gap. The melt's height is fixed by an assumed volume for each oxide, which the added thickness mostly repeats.", "note": "This is one small glass. Its step scatters from glass to glass by 0.6 to 1.2 V, depending on the layer, so only the mean of many is a prediction. A state's shares are as our DFT code divides it among the atoms, and another division would give other shares.", "caution": "Some of these results are doubtful; see the notes after them.", "zero_of_the_shifts": "The blank only adds HfO₂ to HfO₂, which should shift nothing, yet its vacuum step lies 0.26 ± 0.05 V from that of the stack with no layer, for an unknown cause. So the zero of these shifts is unsure by about that much, and those from the blank were mostly more negative than the measured ones. This layer's mean shift is negative from the blank and positive from the stack with no layer, so the calculation doesn't show which way it moves a threshold.", "threshold_shift_of_all_cells_V": {"mean": -0.177, "standard_error": 0.075, "cells": 128, "mean_from_the_stack_with_no_layer": 0.088}, "r2SCAN": {"vacuum_step_hafnia_less_silica_eV": -0.847, "slab_gap_eV": 3.945, "highest_filled_state_shares": {"O": 0.95, "Si": 0.0, "Hf": 0.05, "Ga": 0.0, "Nd": 0.0}, "lowest_empty_state_shares": {"O": 0.6, "Si": 0.05, "Hf": 0.12, "Ga": 0.2, "Nd": 0.04}, "threshold_shift_V": -0.581, "largest_force_left_eV_per_angstrom": 0.041, "dopants": {"Ga": {"effective_coordination_number": 4.24, "oxygen_bond_angstrom": 1.878, "share_of_its_oxygens_on_Si": 0.38, "share_of_its_oxygens_on_Hf": 0.57}, "Nd": {"effective_coordination_number": 4.41, "oxygen_bond_angstrom": 2.332, "share_of_its_oxygens_on_Si": 0.36, "share_of_its_oxygens_on_Hf": 0.64}}, "Si_O_Si_bridges": 42, "oxygens_on_one_Si": 12, "O_O_bonds": 0}, "structure_from_the_learned_potentials": {"cell_angstrom": [10.5, 10.5, 29.0], "elements": "O Si Si Si O O O Si O O O Si Si O Si O Si Si Si O Si O O Si O O O Si Si O O O O O Si O O Si O O Si O O O O Si O O Si O O O O Si O Si O O O Si Si O O Si O O O O O O O O O O O O O O O Hf O O O Hf O O O Hf O O Hf O Hf O O O O Hf O O O Hf O O Hf O O Hf Hf Hf O O O Hf O Hf O O O O O Hf Hf Hf Hf O O O Hf Hf O O Hf O O O Hf Hf Hf O Hf O O O Ga Nd O O O O Ga O O Nd O O Ga O Ga Ga O O Ga O", "tags": "00111100000110111001000110100110001110100111110011010100111110001101111012212111111212121221211121122221122121122121221212122111122212221121222111111111111111111111", "positions_angstrom": [[3.377, 3.662, 5.976], [4.443, 4.417, 6.96], [6.931, 6.298, 9.13], [3.816, 2.194, 11.654], [0.398, 4.293, 14.292], [2.744, 5.31, 13.513], [4.053, 10.207, 8.425], [3.452, 9.07, 7.422], [10.32, 10.194, 5.79], [0.429, 7.787, 7.073], [9.6, 4.135, 7.288], [6.183, 9.33, 12.025], [4.83, 0.017, 9.804], [0.727, 4.237, 5.333], [6.956, 5.327, 13.725], [3.789, 0.839, 10.748], [0.53, 7.265, 11.476], [1.226, 7.245, 8.422], [0.24, 4.218, 8.406], [7.91, 5.622, 12.418], [5.361, 7.169, 6.905], [0.87, 9.965, 8.245], [9.397, 2.346, 5.299], [8.084, 7.082, 11.751], [0.409, 1.408, 10.198], [4.699, 8.564, 6.518], [7.421, 10.331, 11.64], [9.644, 3.925, 5.701], [10.428, 0.563, 8.92], [0.708, 5.688, 11.673], [8.965, 10.405, 9.407], [4.219, 6.012, 6.838], [7.773, 5.666, 7.932], [6.551, 6.678, 5.913], [2.511, 0.642, 15.121], [6.113, 5.125, 9.852], [10.114, 3.844, 9.814], [0.819, 9.331, 6.745], [2.408, 2.913, 11.857], [2.749, 7.837, 8.26], [1.814, 3.294, 6.179], [7.908, 7.032, 10.155], [0.017, 6.602, 18.153], [1.736, 10.215, 16.2], [9.522, 7.738, 12.02], [4.044, 5.872, 12.607], [6.019, 4.172, 6.568], [0.948, 5.666, 8.518], [7.736, 0.6, 10.234], [6.291, 0.712, 9.473], [9.992, 1.498, 7.667], [1.344, 8.184, 12.531], [1.41, 1.772, 5.769], [4.673, 4.424, 9.993], [2.364, 9.515, 6.294], [7.235, 5.285, 6.423], [4.139, 7.473, 12.674], [4.892, 3.081, 10.83], [0.732, 7.732, 9.922], [9.863, 2.556, 10.727], [5.229, 0.847, 14.076], [4.112, 3.984, 8.485], [5.928, 7.349, 8.433], [10.37, 1.303, 6.085], [10.201, 2.992, 12.234], [1.938, 2.151, 15.351], [1.483, 3.366, 7.777], [6.908, 7.96, 12.44], [5.23, 9.214, 10.715], [8.323, 2.074, 10.628], [3.829, 5.395, 11.036], [8.346, 4.826, 5.306], [10.438, 6.954, 15.032], [3.417, 5.292, 21.883], [10.416, 0.041, 21.88], [3.58, 9.441, 17.909], [6.916, 7.819, 21.693], [7.365, 6.648, 17.836], [2.5, 7.733, 15.07], [3.558, 8.041, 19.632], [5.151, 6.719, 20.016], [1.648, 1.537, 19.919], [10.47, 9.485, 18.039], [10.417, 3.818, 23.269], [1.759, 9.177, 19.723], [8.665, 2.524, 23.64], [8.704, 3.882, 19.629], [1.666, 1.154, 22.163], [1.865, 4.864, 16.347], [5.166, 7.776, 23.648], [3.417, 3.816, 23.266], [5.248, 8.317, 15.857], [5.168, 1.153, 22.163], [8.878, 3.996, 16.733], [0.406, 4.037, 18.302], [7.024, 1.206, 17.542], [3.415, 2.565, 21.68], [8.58, 10.324, 18.108], [4.989, 1.432, 19.981], [1.67, 4.964, 23.7], [3.416, 0.038, 21.877], [8.666, 6.41, 22.18], [1.666, 2.524, 23.634], [9.424, 2.12, 15.107], [1.866, 5.483, 18.389], [8.667, 10.221, 23.697], [10.417, 5.294, 21.887], [6.871, 7.809, 19.589], [10.416, 9.073, 23.276], [0.265, 3.17, 16.307], [1.762, 6.614, 20.07], [5.166, 2.523, 23.635], [10.409, 2.569, 21.682], [8.917, 5.314, 18.357], [5.167, 4.963, 23.698], [10.442, 8.056, 19.579], [10.408, 7.82, 21.694], [8.664, 7.778, 23.655], [8.888, 1.073, 19.779], [6.915, 2.567, 21.68], [0.093, 1.582, 17.67], [8.666, 1.157, 22.166], [7.433, 2.558, 16.035], [5.169, 6.405, 22.176], [6.918, 3.816, 23.268], [6.751, 9.218, 17.993], [5.194, 9.264, 19.869], [3.224, 6.913, 17.843], [5.23, 0.216, 18.432], [3.417, 9.072, 23.272], [6.918, 5.292, 21.885], [1.668, 10.219, 23.694], [10.152, 2.552, 19.588], [5.165, 10.219, 23.695], [1.664, 7.777, 23.647], [8.668, 4.965, 23.701], [7.084, 7.862, 16.224], [1.698, 0.118, 18.253], [6.917, 9.071, 23.274], [3.191, 4.029, 18.803], [1.667, 6.406, 22.177], [6.917, 0.039, 21.88], [3.414, 7.817, 21.692], [8.61, 9.016, 19.643], [3.394, 2.432, 19.716], [10.452, 9.003, 14.722], [4.508, 1.921, 13.106], [5.39, 5.208, 13.273], [2.336, 10.319, 13.731], [8.518, 9.281, 16.095], [2.908, 8.569, 13.381], [4.158, 0.762, 15.353], [8.667, 6.594, 20.056], [3.844, 3.348, 16.447], [7.584, 3.861, 14.144], [6.608, 1.317, 14.679], [1.456, 5.989, 14.882], [5.339, 9.922, 13.288], [9.315, 3.416, 13.764], [1.367, 4.23, 12.556], [3.468, 1.452, 17.942], [5.941, 3.711, 16.414], [3.597, 8.133, 16.497], [7.22, 6.427, 14.856]]}, "structure_after_r2SCAN": {"cell_angstrom": [10.5, 10.5, 29.0], "elements": "O Si Si Si O O O Si O O O Si Si O Si O Si Si Si O Si O O Si O O O Si Si O O O O O Si O O Si O O Si O O O O Si O O Si O O O O Si O Si O O O Si Si O O Si O O O O O O O O O O O O O O O Hf O O O Hf O O O Hf O O Hf O Hf O O O O Hf O O O Hf O O Hf O O Hf Hf Hf O O O Hf O Hf O O O O O Hf Hf Hf Hf O O O Hf Hf O O Hf O O O Hf Hf Hf O Hf O O O Ga Nd O O O O Ga O O Nd O O Ga O Ga Ga O O Ga O", "tags": "00111100000110111001000110100110001110100111110011010100111110001101111012212111111212121221211121122221122121122121221212122111122212221121222111111111111111111111", "positions_angstrom": [[3.377, 3.662, 5.976], [4.443, 4.417, 6.96], [6.943, 6.305, 9.13], [3.981, 2.106, 11.661], [0.625, 4.088, 14.294], [2.906, 5.186, 13.494], [4.053, 10.207, 8.425], [3.452, 9.07, 7.422], [10.32, 10.194, 5.79], [0.429, 7.787, 7.073], [9.6, 4.135, 7.288], [6.269, 9.236, 11.972], [4.9, -0.062, 9.785], [0.727, 4.237, 5.333], [7.12, 5.153, 13.665], [3.917, 0.729, 10.803], [0.647, 7.169, 11.491], [1.226, 7.245, 8.422], [0.24, 4.218, 8.406], [7.997, 5.513, 12.327], [5.361, 7.169, 6.905], [0.87, 9.965, 8.245], [9.397, 2.346, 5.299], [8.182, 6.998, 11.729], [0.436, 1.416, 10.174], [4.699, 8.564, 6.518], [7.442, 10.312, 11.604], [9.644, 3.925, 5.701], [10.428, 0.563, 8.92], [0.891, 5.593, 11.637], [8.987, 10.386, 9.398], [4.219, 6.012, 6.838], [7.773, 5.666, 7.932], [6.551, 6.678, 5.913], [2.761, 0.461, 15.088], [6.146, 5.114, 9.842], [10.095, 3.845, 9.801], [0.819, 9.331, 6.745], [2.565, 2.789, 11.905], [2.749, 7.837, 8.26], [1.814, 3.294, 6.179], [7.948, 7.027, 10.136], [0.354, 6.324, 18.119], [2.056, 10.006, 16.183], [9.638, 7.588, 12.023], [4.198, 5.737, 12.598], [6.019, 4.172, 6.568], [0.948, 5.666, 8.518], [7.762, 0.586, 10.213], [6.334, 0.664, 9.423], [9.992, 1.498, 7.667], [1.465, 8.061, 12.576], [1.41, 1.772, 5.769], [4.735, 4.358, 9.976], [2.364, 9.515, 6.294], [7.235, 5.285, 6.423], [4.317, 7.336, 12.644], [4.998, 2.991, 10.76], [0.788, 7.706, 9.947], [9.884, 2.551, 10.71], [5.451, 0.74, 14.016], [4.112, 3.984, 8.485], [5.928, 7.349, 8.433], [10.37, 1.303, 6.085], [10.314, 2.957, 12.193], [2.166, 1.948, 15.347], [1.483, 3.366, 7.777], [7.042, 7.908, 12.428], [5.333, 9.108, 10.646], [8.35, 2.052, 10.629], [3.892, 5.279, 11.044], [8.346, 4.826, 5.306], [10.684, 6.68, 15.135], [3.762, 4.988, 21.828], [10.761, -0.263, 21.825], [3.888, 9.187, 17.882], [7.26, 7.516, 21.637], [7.698, 6.418, 17.773], [2.735, 7.574, 15.055], [3.905, 7.746, 19.583], [5.501, 6.441, 19.946], [1.981, 1.264, 19.858], [10.818, 9.193, 17.966], [10.762, 3.514, 23.213], [2.091, 8.898, 19.692], [9.01, 2.221, 23.585], [9.035, 3.628, 19.592], [2.011, 0.851, 22.107], [2.204, 4.605, 16.304], [5.51, 7.473, 23.593], [3.762, 3.513, 23.21], [5.554, 8.162, 15.86], [5.513, 0.85, 22.107], [9.112, 3.764, 16.696], [0.71, 3.764, 18.232], [7.346, 0.962, 17.491], [3.76, 2.262, 21.624], [8.943, 10.094, 18.07], [5.333, 1.148, 19.922], [2.015, 4.661, 23.644], [3.761, -0.265, 21.822], [9.011, 6.106, 22.124], [2.01, 2.22, 23.578], [9.643, 1.924, 15.051], [2.186, 5.215, 18.332], [9.012, 9.917, 23.641], [10.762, 4.99, 21.832], [7.218, 7.55, 19.538], [10.76, 8.77, 23.22], [0.499, 2.915, 16.262], [2.114, 6.322, 20.019], [5.511, 2.219, 23.579], [10.754, 2.266, 21.626], [9.231, 5.063, 18.314], [5.512, 4.66, 23.643], [10.778, 7.781, 19.532], [10.752, 7.517, 21.638], [9.008, 7.474, 23.599], [9.211, 0.805, 19.761], [7.26, 2.264, 21.625], [0.308, 1.295, 17.621], [9.011, 0.854, 22.11], [7.651, 2.342, 16.002], [5.513, 6.102, 22.121], [7.263, 3.513, 23.212], [7.114, 8.982, 17.961], [5.53, 8.983, 19.807], [3.536, 6.65, 17.775], [5.573, -0.063, 18.375], [3.761, 8.769, 23.216], [7.263, 4.989, 21.829], [2.012, 9.916, 23.638], [10.456, 2.292, 19.546], [5.51, 9.916, 23.639], [2.009, 7.474, 23.591], [9.013, 4.662, 23.645], [7.39, 7.658, 16.184], [2.023, -0.159, 18.245], [7.261, 8.768, 23.219], [3.488, 3.741, 18.763], [2.011, 6.103, 22.121], [7.262, -0.264, 21.825], [3.759, 7.514, 21.636], [8.97, 8.755, 19.589], [3.742, 2.149, 19.677], [10.829, 8.766, 14.878], [4.761, 1.861, 13.076], [5.542, 5.05, 13.238], [2.536, 10.167, 13.704], [8.85, 9.048, 16.041], [3.084, 8.421, 13.342], [4.396, 0.653, 15.305], [9.0, 6.327, 20.004], [4.044, 3.046, 16.496], [7.769, 3.7, 14.078], [6.867, 1.105, 14.602], [1.706, 5.771, 14.907], [5.412, 9.81, 13.231], [9.508, 3.272, 13.779], [1.52, 4.128, 12.53], [3.791, 1.188, 17.905], [6.14, 3.457, 16.319], [3.893, 7.908, 16.448], [7.42, 6.238, 14.803]]}, "notes_on_the_results": {"known_limit": "Where our DFT code holds a lanthanide's 4f shell in the core, it uses pslibrary's PAW files with an added f projector. That projector was set by agreement with VASP, so a repeat in VASP isn't wholly independent. "}, "run_times": ["melt and quench of 2 cells with the learned potential PET-MAD, 64 runs (164 atoms): 2,640 to 5,559 s each on 4 vCPUs (AMD EPYC, Intel Xeon).", "r²SCAN relaxation in our DFT code, 128 runs (164 atoms): 117 to 1,167 s each on 16 vCPUs (AMD EPYC, Intel Xeon).", "HSE06 single point in our DFT code, 4 runs (164 atoms): 481 to 775 s each on 16 vCPUs (AMD EPYC, Intel Xeon)."]}